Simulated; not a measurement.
{"formula": "SrAuAl2", "space_group": "Cmcm", "property": "plasma frequency and Fermi velocity", "method": {"name": "r²SCAN", "program": "The DFT code and BoltzTraP2 26.3.1", "known_error": "In our tests on 28 metals, its plasma frequencies missed the measured ones by 13% in the median and were mostly too high, most of all in the magnets Fe and FeSn, at 1.7 and 2.6 times the measured."}, "notes": ["BoltzTraP2 interpolated the bands from 509 irreducible k-points. The sums over the Fermi surface are at 300 K, without spin–orbit coupling. The plasma frequency is Drude's, unscreened. All electrons are taken to have one mean free path λ, which isn't calculated. Correlations that make electrons heavier are left out."], "values": {"plasma_frequency_eV": 4.25, "rms_fermi_velocity_1e5_m_per_s": 6.67, "resistivity_times_mean_free_path_1e-16_ohm_m2": 19.6, "lowest_plasma_frequency_eV": 3.73, "highest_plasma_frequency_eV": 4.85, "resistivity_times_mean_free_path_along_best_axis_1e-16_ohm_m2": 16.1, "resistivity_times_mean_free_path_along_worst_axis_1e-16_ohm_m2": 22.6}, "structure": {"cell": {"a": 4.286, "b": 11.657, "c": 7.36}, "sites": [["Sr", "4c", 0, 0.0523, 0.25], ["Au", "4c", 0, 0.7776, 0.25], ["Al", "8f", 0, 0.3294, 0.0605]], "relaxed_in": "r²SCAN", "starting_structure": "a calculated one from the Alexandria database"}, "ground_state": {"method": "r²SCAN", "program": "dft", "energy_above_hull_meV_per_atom": 16, "magnetic_order": "none"}, "notes_on_the_results": {"notes": ["The plasma frequency is 4.85 eV along a, 4.10 along c and 3.73 along b, with a root mean square of 4.25. On their own k-mesh, these sums have 0.36 states per eV and atom at the Fermi level.", "The resistivity times λ is 16.1 × 10⁻¹⁶ Ω m² along a, 21.5 along c and 22.6 along b, with a harmonic mean of 19.6."]}, "run_times": {"this_property": ["r²SCAN single point with band energies (8 atoms, 240 k-points, bands at 83 k-points): 19 s on 4 vCPUs (AMD EPYC).", "r²SCAN single point with band energies, 4 runs (8 atoms, 240 k-points): from 7 s (bands at 320 k-points) to 11 s (bands at 509 k-points) on 16 vCPUs (AMD EPYC), summing to 36 s.", "BoltzTraP2, band interpolation and Boltzmann transport, 3 runs (8 atoms, 5 bands): from 6 s (83 irreducible k-points) to 10 s (509 irreducible k-points) on 4 vCPUs (AMD EPYC), summing to 22 s.", "Together these used 12 vCPU-minutes."]}}